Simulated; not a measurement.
{"material": "amorphous Al₀.₇Y₀.₃O₁.₅ on monolayer MoTe₂", "family": "amorphous insulators on monolayer channels", "design": {"channel": "MoTe2", "host": "Al", "guest": "Y", "share": 0.3, "nitrogen": 0}, "what": "one periodic stack of amorphous Al₀.₇Y₀.₃O₁.₅ and monolayer MoTe₂, with two interfaces", "formula": "Al45Mo12Y19H8O100Te24", "method": "A stack is periodic, with one perfect trigonal prismatic sheet of 12 formula units between the two faces of a film of the insulator. The film was melted and quenched alone by the learned potential PET-MAD, with every mass set to 25 u, and four hydrogens on each face, which extra anions balance (two H₂O in an oxide). Restraints kept it within 21 Å, the anions apart, and each hydrogen on an anion near its face. That potential, with D3's dispersion, laid the sheet on the film and set the stack's height. Then r²SCAN+rVV10 relaxed its atoms for up to about eight steps at Γ, and r²SCAN at one other k-point lined up the sheet and the film's middle by the potentials at their atoms. The insulator's edges are medians over 6 cells of the glass alone, which PET-MAD quenched and r²SCAN relaxed. They are from PBE0 with 1/ε∞ of exact exchange, in one snapshot of PET-MAD's zero-point and 300 K vibrations. The sheet is cut from the 2H crystal, as r²SCAN+rVV10 relaxes that. Its edges are the free sheet's in HSE06, each moved as spin–orbit coupling moves r²SCAN's. The code is our DFT code, but for the crystal, the spin–orbit shifts and the glass's ε∞, which are VASP's.", "check_against_measurements": {"summary": "This method failed its check, against 20 barriers for holes by photoemission on MoS₂ and WS₂ of one or more layers. A change of insulator was 1.31 eV off (root mean square), where 0.5 was allowed and predicting no change gives 1.28. The values were 1.0 eV off, and the worst, one each of TiO₂ and ZnO, 2.5 eV. Three changes of channel on silica were 0.95 eV off, against 0.57. Six conduction edges by internal photoemission were from 0.4 eV too low to 1.4 eV too high. These figures are from before hydrogen was tethered to the anions in the melt. The channel's gap, which the barrier for electrons subtracts, is unchecked, as are the density, the permittivity and the bonds.", "properties": {}}, "caveats": ["The barriers rest on the dipoles of the film's faces, which the potential and the assumed amount of hydrogen set, and the standard errors leave that out. The potential feels no long-range field, and nothing keeps a film unpolarised. So a stack's barriers are for the film's middle, between faces whose own can differ by 2 eV. An insulator that is grown on a sheet may meet it quite differently, and its screening of the sheet's gap isn't included.", "A stack has a gap if r²SCAN gives it over 0.3 eV at its one k-point. The others are averaged in, and the mean is unsound if they are the majority.", "By our own rule, a cell is partly crystallised if its cations' strongest Bragg peak is over half a perfect crystal's. Glassy ones have 0.15 to 0.4 of it, and some lie between.", "The hybrid's gaps of these glasses can miss those of real films by about 2 eV either way. Silica's is 9.9 eV against a measured 8.9 (Afanas'ev and Stesmans, 2000).", "The quick quench leaves defects in some films, such as molecules of water, or silicon with under four anions."], "this_stack": {"electron_barrier_ev": 2.362, "hole_barrier_ev": 2.844, "r2scan_gap_at_one_k_point_ev": 1.508}, "mean_of_all_stacks": {"electron_barrier_ev": 2.07, "hole_barrier_ev": 3.133, "percent_with_a_gap": 100.0}, "partly_crystallised": false, "strongest_bragg_peak_of_the_cations": 0.267, "closest_pair_across_without_hydrogen": {"atoms": "Te–O", "angstrom": 3.14}, "hydrogens_on_no_anion": 0, "oxygens_with_two_or_more_hydrogens": 0, "quench_ps": 15.0, "structure_from_learned_potential": {"lattice_angstrom": [[12.271, 0.0, 0.0], [-6.135, 10.627, 0.0], [0.0, 0.0, 26.238]], "sites_fractional": [["Mo", 0.1531, 0.6557, 0.0638], ["Te", 0.8205, 0.3196, 0.9955], ["Te", 0.8219, 0.3212, 0.1307], ["Mo", 0.3202, 0.9887, 0.0636], ["Te", 0.987, 0.656, 0.9952], ["Te", 0.985, 0.6543, 0.1319], ["Mo", 0.1535, 0.1559, 0.0639], ["Te", 0.8209, 0.8236, 0.9948], ["Te", 0.8191, 0.8218, 0.1321], ["Mo", 0.3211, 0.4899, 0.0635], ["Te", 0.9869, 0.1548, 0.9951], ["Te", 0.9876, 0.156, 0.1322], ["Mo", 0.4865, 0.8225, 0.0636], ["Te", 0.1542, 0.4899, 0.9951], ["Te", 0.1544, 0.4892, 0.1324], ["Mo", 0.4843, 0.3199, 0.0635], ["Te", 0.1532, 0.9888, 0.9953], ["Te", 0.1533, 0.9888, 0.1321], ["Mo", 0.6528, 0.658, 0.0627], ["Te", 0.3186, 0.3218, 0.9952], ["Te", 0.3202, 0.3228, 0.1323], ["Mo", 0.8206, 0.9895, 0.0639], ["Te", 0.4862, 0.6567, 0.9944], ["Te", 0.4873, 0.6564, 0.1318], ["Mo", 0.6525, 0.1544, 0.0637], ["Te", 0.3197, 0.822, 0.995], ["Te", 0.3199, 0.8224, 0.1321], ["Mo", 0.8195, 0.4882, 0.0629], ["Te", 0.4867, 0.1535, 0.995], ["Te", 0.486, 0.155, 0.132], ["Mo", 0.986, 0.8219, 0.0638], ["Te", 0.6499, 0.487, 0.9957], ["Te", 0.6513, 0.4909, 0.1301], ["Mo", 0.9893, 0.3225, 0.0633], ["Te", 0.6535, 0.9882, 0.9953], ["Te", 0.653, 0.9887, 0.1323], ["O", 0.6622, 0.2788, 0.8474], ["Al", 0.2763, 0.8767, 0.4946], ["Al", 0.0246, 0.3288, 0.7506], ["O", 0.0402, 0.461, 0.387], ["O", 0.677, 0.6242, 0.3598], ["Al", 0.3552, 0.4049, 0.3092], ["Al", 0.1569, 0.1095, 0.4448], ["O", 0.6586, 0.53, 0.8467], ["Y", 0.3248, 0.1731, 0.802], ["Al", 0.8189, 0.7124, 0.5525], ["Al", 0.8762, 0.9998, 0.5601], ["Al", 0.8311, 0.1297, 0.82], ["O", 0.455, 0.2776, 0.5412], ["Al", 0.3979, 0.9129, 0.382], ["O", 0.3389, 0.7325, 0.8212], ["O", 0.9396, 0.9683, 0.7101], ["O", 0.3989, 0.5881, 0.7536], ["Al", 0.8151, 0.9515, 0.6685], ["O", 0.9378, 0.9491, 0.8127], ["O", 0.3473, 0.5153, 0.5141], ["O", 0.5313, 0.0322, 0.4144], ["O", 0.9251, 0.8855, 0.5582], ["Al", 0.6539, 0.0223, 0.7456], ["Al", 0.7593, 0.6926, 0.703], ["O", 0.4609, 0.286, 0.882], ["O", 0.4159, 0.3721, 0.3646], ["O", 0.4863, 0.2378, 0.4228], ["O", 0.2762, 0.2761, 0.4614], ["O", 0.7879, 0.3383, 0.5895], ["Y", 0.1234, 0.8783, 0.375], ["Al", 0.0382, 0.8825, 0.822], ["O", 0.4845, 0.8408, 0.3547], ["O", 0.3822, 0.0448, 0.4988], ["Al", 0.1422, 0.6161, 0.4109], ["O", 0.422, 0.3438, 0.2658], ["O", 0.1751, 0.4427, 0.7735], ["O", 0.8198, 0.5977, 0.5893], ["O", 0.5819, 0.2938, 0.3169], ["Y", 0.9488, 0.3005, 0.6258], ["O", 0.4391, 0.6163, 0.4065], ["O", 0.2241, 0.6073, 0.4645], ["O", 0.8191, 0.9427, 0.3473], ["Al", 0.0041, 0.0744, 0.7645], ["O", 0.8369, 0.5096, 0.7912], ["O", 0.3315, 0.7996, 0.5332], ["O", 0.1242, 0.0117, 0.3005], ["Al", 0.5188, 0.1337, 0.4582], ["O", 0.5351, 0.2852, 0.6579], ["Al", 0.5057, 0.8382, 0.8339], ["O", 0.3025, 0.3697, 0.6892], ["Al", 0.5152, 0.1794, 0.7096], ["Al", 0.3196, 0.1262, 0.537], ["O", 0.2626, 0.5712, 0.6329], ["O", 0.6114, 0.7751, 0.8357], ["O", 0.1525, 0.8654, 0.5372], ["Y", 0.684, 0.0208, 0.3633], ["Al", 0.5844, 0.3959, 0.2666], ["Al", 0.3919, 0.6728, 0.3515], ["O", 0.741, 0.744, 0.763], ["O", 0.1661, 0.0846, 0.5159], ["O", 0.5186, 0.9058, 0.7738], ["Y", 0.1672, 0.3067, 0.5236], ["Al", 0.1968, 0.9004, 0.606], ["O", 0.0303, 0.2773, 0.6907], ["O", 0.0326, 0.1355, 0.4231], ["O", 0.0514, 0.3813, 0.5561], ["Al", 0.277, 0.6152, 0.7743], ["O", 0.9431, 0.7419, 0.8515], ["Y", 0.3451, 0.9044, 0.7544], ["Y", 0.1661, 0.602, 0.5572], ["O", 0.6897, 0.9719, 0.6881], ["Al", 0.3024, 0.4178, 0.7511], ["O", 0.3552, 0.1131, 0.7216], ["Y", 0.2547, 0.1689, 0.6673], ["O", 0.7548, 0.2607, 0.3774], ["Al", 0.5439, 0.9394, 0.6551], ["O", 0.5455, 0.819, 0.6114], ["Y", 0.5582, 0.5826, 0.7903], ["Y", 0.7769, 0.3103, 0.2927], ["O", 0.5592, 0.0674, 0.7054], ["O", 0.5569, 0.0401, 0.6041], ["O", 0.8181, 0.4937, 0.3331], ["O", 0.043, 0.6809, 0.4194], ["O", 0.9993, 0.5065, 0.6409], ["Al", 0.8264, 0.5916, 0.8431], ["O", 0.7365, 0.7826, 0.6537], ["O", 0.6235, 0.309, 0.7476], ["O", 0.6636, 0.3333, 0.227], ["Y", 0.1283, 0.4471, 0.3157], ["O", 0.2739, 0.3335, 0.5919], ["O", 0.6258, 0.5425, 0.7129], ["O", 0.1096, 0.8789, 0.7634], ["Al", 0.6409, 0.4151, 0.6968], ["O", 0.8253, 0.1295, 0.8848], ["Al", 0.9135, 0.311, 0.3911], ["Al", 0.9373, 0.6167, 0.4705], ["O", 0.9094, 0.3718, 0.7561], ["O", 0.7144, 0.1606, 0.7901], ["Y", 0.5341, 0.9117, 0.5428], ["Al", 0.7898, 0.6141, 0.3161], ["Al", 0.7593, 0.3375, 0.7853], ["O", 0.6413, 0.1962, 0.5036], ["O", 0.0643, 0.9346, 0.4441], ["O", 0.8803, 0.0624, 0.6196], ["O", 0.758, 0.0055, 0.4396], ["O", 0.3162, 0.067, 0.599], ["Al", 0.6023, 0.7133, 0.6098], ["Al", 0.5748, 0.109, 0.8369], ["O", 0.6602, 0.6761, 0.5527], ["Y", 0.3716, 0.1665, 0.3306], ["O", 0.3279, 0.9709, 0.34], ["O", 0.1953, 0.6631, 0.7296], ["Al", 0.3237, 0.4654, 0.6353], ["O", 0.2392, 0.6509, 0.3558], ["Al", 0.8585, 0.4951, 0.6165], ["O", 0.4335, 0.0719, 0.8076], ["Al", 0.4158, 0.3359, 0.4284], ["O", 0.9428, 0.2411, 0.3379], ["Al", 0.6821, 0.8581, 0.4714], ["O", 0.2159, 0.1049, 0.3839], ["O", 0.1643, 0.1453, 0.7509], ["Y", 0.9687, 0.5699, 0.7217], ["O", 0.8061, 0.4681, 0.4568], ["Al", 0.3778, 0.6332, 0.4686], ["Al", 0.9077, 0.1208, 0.4597], ["O", 0.9145, 0.2649, 0.4537], ["O", 0.7947, 0.4866, 0.8982], ["O", 0.1729, 0.0097, 0.8531], ["Y", 0.4878, 0.4727, 0.5425], ["Al", 0.2596, 0.6978, 0.6645], ["Al", 0.0283, 0.8804, 0.7071], ["O", 0.9937, 0.5603, 0.5204], ["O", 0.7923, 0.4691, 0.678], ["O", 0.6814, 0.0988, 0.2863], ["O", 0.3895, 0.3758, 0.7909], ["O", 0.2753, 0.8515, 0.4285], ["O", 0.5431, 0.481, 0.4534], ["O", 0.9657, 0.1279, 0.5209], ["Y", 0.6803, 0.3929, 0.3927], ["O", 0.9808, 0.4289, 0.2603], ["Al", 0.6256, 0.3867, 0.8758], ["O", 0.3573, 0.5508, 0.3072], ["O", 0.7115, 0.7623, 0.4311], ["O", 0.766, 0.9931, 0.7822], ["O", 0.5624, 0.98, 0.8703], ["O", 0.1251, 0.9471, 0.6546], ["O", 0.1887, 0.3059, 0.3109], ["O", 0.7264, 0.9238, 0.5326], ["O", 0.5183, 0.7791, 0.4802], ["O", 0.3924, 0.8408, 0.6817], ["Y", 0.5756, 0.2155, 0.5826], ["O", 0.4842, 0.5563, 0.6188], ["O", 0.909, 0.7663, 0.341], ["Y", 0.038, 0.1212, 0.3398], ["O", 0.905, 0.7291, 0.4959], ["O", 0.1866, 0.756, 0.6229], ["O", 0.9796, 0.1963, 0.7912], ["Al", 0.5805, 0.6086, 0.4124], ["O", 0.6936, 0.5562, 0.2629], ["Y", 0.8528, 0.3562, 0.5079], ["Al", 0.7645, 0.8598, 0.8057], ["Al", 0.7971, 0.7996, 0.3702], ["O", 0.9145, 0.7206, 0.7009], ["Al", 0.0361, 0.8954, 0.5091], ["H", 0.7138, 0.3944, 0.2015], ["H", 0.9935, 0.498, 0.2389], ["H", 0.6181, 0.0517, 0.2611], ["H", 0.093, 0.9677, 0.2687], ["H", 0.7389, 0.0727, 0.8953], ["H", 0.8415, 0.4455, 0.9071], ["H", 0.1742, 0.0106, 0.8899], ["H", 0.4155, 0.3132, 0.9038]]}, "structure_after_r2scan": {"lattice_angstrom": [[12.271, 0.0, 0.0], [-6.135, 10.627, 0.0], [0.0, 0.0, 26.238]], "sites_fractional": [["Mo", 0.1363, 0.6338, 0.0637], ["Te", 0.8026, 0.2846, 0.9912], ["Te", 0.8035, 0.2835, 0.1328], ["Mo", 0.3172, 0.9514, 0.063], ["Te", 0.9717, 0.6201, 0.9924], ["Te", 0.967, 0.6175, 0.1343], ["Mo", 0.135, 0.1336, 0.0632], ["Te", 0.8034, 0.7865, 0.9899], ["Te", 0.7999, 0.7845, 0.1338], ["Mo", 0.3182, 0.4526, 0.0627], ["Te", 0.9702, 0.1183, 0.9907], ["Te", 0.9683, 0.1183, 0.1342], ["Mo", 0.453, 0.7692, 0.0625], ["Te", 0.1363, 0.4531, 0.0001], ["Te", 0.1363, 0.4512, 0.1256], ["Mo", 0.4507, 0.2678, 0.0624], ["Te", 0.1352, 0.9519, 0.0006], ["Te", 0.1347, 0.9512, 0.1258], ["Mo", 0.6343, 0.6359, 0.0608], ["Te", 0.2995, 0.2845, 0.9919], ["Te", 0.3019, 0.2853, 0.1347], ["Mo", 0.8179, 0.9519, 0.0623], ["Te", 0.4668, 0.6187, 0.99], ["Te", 0.4699, 0.6192, 0.134], ["Mo", 0.6347, 0.1329, 0.0623], ["Te", 0.3011, 0.7847, 0.9914], ["Te", 0.3034, 0.7856, 0.1347], ["Mo", 0.8165, 0.4514, 0.0622], ["Te", 0.4675, 0.1165, 0.9909], ["Te", 0.4691, 0.1189, 0.1343], ["Mo", 0.9522, 0.7696, 0.0628], ["Te", 0.6316, 0.4487, 1.0], ["Te", 0.6323, 0.4545, 0.1222], ["Mo", 0.9553, 0.2698, 0.062], ["Te", 0.6353, 0.9507, 0.9999], ["Te", 0.6354, 0.9516, 0.125], ["O", 0.6602, 0.2818, 0.8492], ["Al", 0.2839, 0.8889, 0.4947], ["Al", 0.0229, 0.3326, 0.7528], ["O", 0.0456, 0.4725, 0.3863], ["O", 0.6838, 0.6375, 0.3587], ["Al", 0.363, 0.4164, 0.3082], ["Al", 0.1641, 0.1193, 0.4455], ["O", 0.6557, 0.5348, 0.8489], ["Y", 0.3247, 0.1774, 0.8025], ["Al", 0.8255, 0.7195, 0.5528], ["Al", 0.8809, 0.0074, 0.5607], ["Al", 0.8288, 0.1316, 0.8215], ["O", 0.4611, 0.2877, 0.5434], ["Al", 0.4057, 0.9256, 0.382], ["O", 0.3393, 0.7268, 0.825], ["O", 0.9402, 0.9733, 0.7114], ["O", 0.3987, 0.5919, 0.7522], ["Al", 0.8152, 0.956, 0.6698], ["O", 0.9385, 0.9555, 0.8139], ["O", 0.351, 0.5269, 0.5137], ["O", 0.5387, 0.0443, 0.4147], ["O", 0.931, 0.8937, 0.5583], ["Al", 0.6513, 0.0239, 0.7472], ["Al", 0.7602, 0.6968, 0.7053], ["O", 0.459, 0.2903, 0.8816], ["O", 0.4219, 0.3808, 0.3635], ["O", 0.4951, 0.2496, 0.423], ["O", 0.2866, 0.286, 0.4623], ["O", 0.7944, 0.346, 0.5908], ["Y", 0.1314, 0.8898, 0.3746], ["Al", 0.039, 0.8891, 0.8237], ["O", 0.4916, 0.8528, 0.3547], ["O", 0.3891, 0.0573, 0.4997], ["Al", 0.1483, 0.6272, 0.4097], ["O", 0.4299, 0.3567, 0.2642], ["O", 0.1752, 0.4465, 0.7739], ["O", 0.83, 0.6054, 0.589], ["O", 0.5871, 0.3033, 0.3155], ["Y", 0.9569, 0.3106, 0.6261], ["O", 0.446, 0.6275, 0.4056], ["O", 0.2318, 0.62, 0.4628], ["O", 0.8282, 0.9564, 0.3476], ["Al", 0.0051, 0.0806, 0.7655], ["O", 0.8323, 0.513, 0.7926], ["O", 0.3393, 0.8107, 0.5325], ["O", 0.1396, 0.0302, 0.2992], ["Al", 0.5258, 0.1451, 0.4588], ["O", 0.5366, 0.2899, 0.6588], ["Al", 0.503, 0.8399, 0.8354], ["O", 0.3021, 0.3728, 0.6885], ["Al", 0.5161, 0.1838, 0.71], ["Al", 0.3243, 0.1374, 0.5378], ["O", 0.2627, 0.5753, 0.6331], ["O", 0.6116, 0.7795, 0.8368], ["O", 0.1581, 0.8743, 0.5367], ["Y", 0.6921, 0.0344, 0.363], ["Al", 0.592, 0.4081, 0.2656], ["Al", 0.399, 0.6848, 0.3506], ["O", 0.7428, 0.7473, 0.7656], ["O", 0.1707, 0.093, 0.5157], ["O", 0.5144, 0.9079, 0.7752], ["Y", 0.1706, 0.3178, 0.5218], ["Al", 0.198, 0.906, 0.6059], ["O", 0.0251, 0.2787, 0.693], ["O", 0.0428, 0.1507, 0.4249], ["O", 0.0564, 0.3932, 0.5553], ["Al", 0.2783, 0.6192, 0.7749], ["O", 0.9431, 0.7468, 0.8521], ["Y", 0.345, 0.9127, 0.7527], ["Y", 0.1754, 0.6127, 0.5545], ["O", 0.6891, 0.9757, 0.6895], ["Al", 0.3022, 0.4216, 0.7505], ["O", 0.3556, 0.1154, 0.7217], ["Y", 0.2572, 0.1728, 0.6671], ["O", 0.7619, 0.2698, 0.3755], ["Al", 0.5449, 0.9434, 0.6555], ["O", 0.5503, 0.825, 0.6118], ["Y", 0.5565, 0.5882, 0.7918], ["Y", 0.7839, 0.3216, 0.2914], ["O", 0.557, 0.0695, 0.7069], ["O", 0.5606, 0.0468, 0.6049], ["O", 0.8232, 0.5044, 0.332], ["O", 0.0499, 0.693, 0.4179], ["O", 0.0003, 0.5106, 0.6454], ["Al", 0.8235, 0.5973, 0.8443], ["O", 0.7372, 0.7865, 0.6559], ["O", 0.6225, 0.3123, 0.7487], ["O", 0.6762, 0.3508, 0.2256], ["Y", 0.1359, 0.4569, 0.3157], ["O", 0.2726, 0.3404, 0.5906], ["O", 0.6252, 0.5473, 0.7146], ["O", 0.1122, 0.8883, 0.7648], ["Al", 0.6402, 0.42, 0.6984], ["O", 0.819, 0.1234, 0.8864], ["Al", 0.9205, 0.322, 0.391], ["Al", 0.9441, 0.6271, 0.469], ["O", 0.9085, 0.3764, 0.7597], ["O", 0.7116, 0.1626, 0.7916], ["Y", 0.5407, 0.9192, 0.5437], ["Al", 0.7965, 0.6266, 0.3153], ["Al", 0.757, 0.3409, 0.7874], ["O", 0.6486, 0.2082, 0.5041], ["O", 0.0679, 0.9443, 0.4436], ["O", 0.8813, 0.0656, 0.6207], ["O", 0.7652, 0.018, 0.4397], ["O", 0.3161, 0.0737, 0.5996], ["Al", 0.6057, 0.7177, 0.6108], ["Al", 0.572, 0.1116, 0.8383], ["O", 0.666, 0.6815, 0.5543], ["Y", 0.3741, 0.1753, 0.3283], ["O", 0.3347, 0.9818, 0.3396], ["O", 0.1969, 0.6699, 0.7307], ["Al", 0.325, 0.4704, 0.6349], ["O", 0.2458, 0.6619, 0.355], ["Al", 0.8618, 0.5011, 0.6192], ["O", 0.4318, 0.0753, 0.8083], ["Al", 0.4233, 0.3462, 0.4274], ["O", 0.9534, 0.2515, 0.3394], ["Al", 0.6887, 0.8699, 0.4705], ["O", 0.2228, 0.1152, 0.3844], ["O", 0.1652, 0.1517, 0.7515], ["Y", 0.9681, 0.5739, 0.7245], ["O", 0.8129, 0.4777, 0.4556], ["Al", 0.3846, 0.6444, 0.4674], ["Al", 0.9146, 0.1328, 0.4603], ["O", 0.9207, 0.2767, 0.4537], ["O", 0.7938, 0.4902, 0.8987], ["O", 0.1729, 0.017, 0.8548], ["Y", 0.4911, 0.4814, 0.5412], ["Al", 0.2582, 0.7013, 0.6646], ["Al", 0.0293, 0.8858, 0.7083], ["O", 0.0044, 0.5724, 0.5177], ["O", 0.7919, 0.4756, 0.6797], ["O", 0.6918, 0.1108, 0.2855], ["O", 0.3891, 0.3807, 0.7911], ["O", 0.2828, 0.8658, 0.4285], ["O", 0.5492, 0.4925, 0.4525], ["O", 0.9687, 0.1383, 0.5224], ["Y", 0.687, 0.4011, 0.3914], ["O", 0.9876, 0.4353, 0.2601], ["Al", 0.6247, 0.3911, 0.8774], ["O", 0.365, 0.5623, 0.3065], ["O", 0.7186, 0.7741, 0.4306], ["O", 0.7642, 0.9958, 0.7831], ["O", 0.559, 0.9824, 0.8715], ["O", 0.1266, 0.9506, 0.6557], ["O", 0.1969, 0.3163, 0.3107], ["O", 0.7321, 0.9309, 0.5323], ["O", 0.5249, 0.7893, 0.4798], ["O", 0.3925, 0.8445, 0.6811], ["Y", 0.5814, 0.2233, 0.5828], ["O", 0.485, 0.5614, 0.6184], ["O", 0.9161, 0.7788, 0.3404], ["Y", 0.0467, 0.1326, 0.3407], ["O", 0.9104, 0.7375, 0.4957], ["O", 0.1886, 0.7611, 0.6219], ["O", 0.9782, 0.2, 0.7932], ["Al", 0.5879, 0.6206, 0.4116], ["O", 0.7004, 0.5688, 0.2621], ["Y", 0.861, 0.3686, 0.5088], ["Al", 0.765, 0.8643, 0.8074], ["Al", 0.8049, 0.8122, 0.3698], ["O", 0.9159, 0.7258, 0.7032], ["Al", 0.0412, 0.9039, 0.5087], ["H", 0.729, 0.4182, 0.2027], ["H", 0.0029, 0.497, 0.2342], ["H", 0.644, 0.0594, 0.2571], ["H", 0.1124, 0.9912, 0.2662], ["H", 0.7308, 0.0676, 0.8955], ["H", 0.841, 0.448, 0.9044], ["H", 0.1787, 0.016, 0.8915], ["H", 0.4137, 0.3251, 0.8987]]}, "definitions": "The barrier for holes is the channel's valence edge less the insulator's, and that for electrons is the insulator's conduction edge less the channel's. By our own rule, the glass's valence edge passes over one filled level for every 20 anions, which in oxides usually puts it 0.2 to 0.7 eV under the highest, and with nitrogen can put it further. Its conduction edge passes over up to as many empty levels that are spread over fewer than ten atoms.", "run_times": ["r²SCAN and HSE06 on the channel in our DFT code, 2 runs (3 to 12 atoms): 17 to 235 s each on 16 vCPUs (AMD EPYC, Intel Xeon).", "melt, quench and vibrations of the glass with PET-MAD, 6 runs (115 atoms): 1,015 to 2,264 s each on 4 vCPUs (AMD EPYC, Intel Xeon).", "r²SCAN relaxation of the glass in our DFT code, 6 runs (115 atoms): 102 to 998 s each on 16 vCPUs (AMD EPYC, Intel Xeon).", "levels of the glass in our DFT code, once with HSE06 and twice with dielectric-dependent PBE0, 6 runs (115 atoms): 194 to 282 s each on 16 vCPUs (AMD EPYC, Intel Xeon).", "melt and quench of the film with PET-MAD, 16 runs (172 atoms): 1,478 to 4,420 s each on 4 vCPUs (AMD EPYC, Intel Xeon).", "relaxation of the sheet on the film with PET-MAD and D3, 16 runs (208 atoms): 349 to 1,325 s each on 4 vCPUs (AMD EPYC, Intel Xeon).", "r²SCAN+rVV10 relaxation of the stack in our DFT code, 16 runs (208 atoms): 93 to 242 s each on 16 vCPUs (AMD EPYC, Intel Xeon)."]}